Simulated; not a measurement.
{"formula": "MnTiV4O12", "space_group": "C2", "property": "electric field gradients and quadrupole couplings", "method": {"name": "r²SCAN+U (U = 1.7 eV on Mn, 1.4 eV on Ti and 1 eV on V)", "program": "dft", "known_error": "In our tests on 74 crystals, none a known magnet or with a U, 83 quadrupole couplings lay typically 10% from the measured ones, but small ones can be far off, and in four salts with nearly degenerate d orbitals Fe's Mössbauer splittings were mostly 1.6 to 3 times too large."}, "notes": ["The gradients are for atoms at rest. Vzz is the tensor's principal value of largest size. A coupling is the size of eQVzz/h, for the isotope's tabulated quadrupole moment Q (Stone, IAEA, INDC(NDS)-0833, 2021). A site's number counts its element's sites in the structure's order.", "The gradients are those of the magnetic state, whose order, uneven filling of the orbitals or slight distortion can give a site a gradient or an asymmetry that the structure's symmetry forbids. Where it makes a site's atoms differ, the largest is given. An NQR line leaves out the hyperfine field of that order, which would split it.", "The remaining notes are on the crystal's structure and ground state.", "In our tests on oxides, the gap in r²SCAN with a U missed measured ones by 0.5 eV on average, and was about as often too wide as too narrow.", "r²SCAN+U can choose the wrong magnetic order, or give one to a crystal that really has none."], "caution": "Some of these results are doubtful; see the notes after them.", "structure": {"cell": {"a": 10.503, "b": 8.955, "c": 5.562, "beta": 107.85}, "sites": [["Mn", "2a", 0, -0.0131, 0], ["Ti", "2b", 0, 0.1646, 0.5], ["V", "4c", 0.2193, 0.6828, 0.0512], ["V", "4c", 0.2197, 0.4779, 0.5696], ["O", "4c", 0.1051, 0.0189, 0.3983], ["O", "4c", 0.1082, 0.1595, 0.8615], ["O", "4c", 0.1272, 0.3224, 0.4703], ["O", "4c", 0.162, 0.5841, 0.2539], ["O", "4c", 0.1545, 0.6196, 0.7461], ["O", "4c", 0.1835, 0.8696, 1.0763]], "relaxed_in": "r²SCAN+U (U = 1.7 eV on Mn, 1.4 eV on Ti and 1 eV on V)", "starting_structure": "a calculated one from the Materials Project"}, "values": {"sites": {"Mn": {"Vzz_1e21_V_per_m2": -3.92, "asymmetry": 0.73, "isotope": "55Mn", "quadrupole_coupling_size_MHz": 31.2, "highest_NQR_line_MHz": 8.64}, "Ti": {"Vzz_1e21_V_per_m2": 2.28, "asymmetry": 0.4, "isotope": "49Ti", "quadrupole_coupling_size_MHz": 13.6, "highest_NQR_line_MHz": 2.87}, "V1": {"Vzz_1e21_V_per_m2": 3.44, "asymmetry": 0.0, "Vzz_axis": "at 78° to its shortest bond (to O)", "isotope": "51V", "quadrupole_coupling_size_MHz": 4.33, "highest_NQR_line_MHz": 0.927}, "V2": {"Vzz_1e21_V_per_m2": 2.32, "asymmetry": 0.74, "Vzz_axis": "at 59° to its shortest bond (to O)", "isotope": "51V", "quadrupole_coupling_size_MHz": 2.92, "highest_NQR_line_MHz": 0.588}, "O1": {"Vzz_1e21_V_per_m2": 3.36, "asymmetry": 0.65, "isotope": "17O", "quadrupole_coupling_size_MHz": 2.08, "highest_NQR_line_MHz": 0.583}, "O2": {"Vzz_1e21_V_per_m2": 2.42, "asymmetry": 0.89, "isotope": "17O", "quadrupole_coupling_size_MHz": 1.5, "highest_NQR_line_MHz": 0.404}, "O3": {"Vzz_1e21_V_per_m2": -2.52, "asymmetry": 0.86, "isotope": "17O", "quadrupole_coupling_size_MHz": 1.56, "highest_NQR_line_MHz": 0.423}, "O4": {"Vzz_1e21_V_per_m2": 3.67, "asymmetry": 0.39, "isotope": "17O", "quadrupole_coupling_size_MHz": 2.27, "highest_NQR_line_MHz": 0.664}, "O5": {"Vzz_1e21_V_per_m2": 3.75, "asymmetry": 0.58, "isotope": "17O", "quadrupole_coupling_size_MHz": 2.32, "highest_NQR_line_MHz": 0.659}, "O6": {"Vzz_1e21_V_per_m2": -3.79, "asymmetry": 0.51, "isotope": "17O", "quadrupole_coupling_size_MHz": 2.35, "highest_NQR_line_MHz": 0.673}}}, "ground_state": {"method": "r²SCAN+U", "program": "dft", "energy_above_hull_meV_per_atom": 58, "magnetic_order": "antiferromagnetic", "kind_of_order_is_decided_in_this_method": false}, "notes_on_the_results": {"notes": ["By Löwdin's projections, V1's d orbitals hold 3.22 electrons, and dxy + dx²−y² − (dxz + dyz)/2 − dz² is +0.12, with z along the axis of Vzz; V2's d orbitals hold 3.17 electrons, and dxy + dx²−y² − (dxz + dyz)/2 − dz² is +0.06, with z along the axis of Vzz. These counts move charge from anions to cations, so they compare only between sites with like neighbours, and to about 0.03 electron. A positive imbalance makes Vzz more positive, but uneven p orbitals, which aren't counted, often outweigh it.", "Where the asymmetry is near 1, Vzz's sign and axis say little.", "The remaining notes are on the crystal's structure and ground state.", "The crystal's relaxation moved far from the starting structure.", "The magnetic order is undecided, since the lowest states are too close to rank with confidence.", "The gap depends on the order: in r²SCAN+U and on the same k-points, another state, with a net moment of 7.0 μB per formula unit, has a gap that is 0.27 eV narrower.", "The electrons with a U may settle in several states, and this is the lowest that a search found in this cell."]}, "run_times": {"this_property": ["r²SCAN+U single point with electric field gradients (36 atoms, 84 k-points, spin-polarised): 2.2 min on 16 vCPUs (AMD EPYC).", "r²SCAN+U single point (36 atoms, 84 k-points, spin-polarised): 1.9 min on 16 vCPUs (AMD EPYC).", "Together these used 65 vCPU-minutes."]}}